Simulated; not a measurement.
{"formula": "Cs2PdI6", "space_group": "I4/mmm", "property": "Bader charges", "method": {"name": "r²SCAN+rVV10, with Bader's analysis of the density", "program": "our DFT code", "known_error": "In our tests on over 100 crystals, our DFT code's and VASP's mean charges of an element differed by 0.01 e in the median, and by about 0.3 e at most, in perchlorates, where our DFT code's match a calculation with all the electrons."}, "notes": ["Sites are numbered by element in the order of the structure's list, and are given only where an element's atoms differ by 0.05 e or more.", "A Bader charge is not an oxidation state: in a salt it's usually smaller, and in an alloy it also counts how the atoms share the space.", "Our own script averages the atoms' charges, and gives any maximum of the density on a bond between two like atoms of a non-metal or metalloid to those atoms.", "The values leave out spin–orbit coupling.", "The remaining notes are on the crystal's structure and ground state.", "A real form can lie above another if it is made at high pressure or temperature. DFT can also misrank two forms, as r²SCAN puts rutile above anatase, and hcp Co above bcc.", "With spin–orbit coupling a gap in r²SCAN+rVV10 is usually too narrow, so it needn't be nearer the real one than the gap without."], "caution": "The crystal's structure or ground state is in some doubt; see the notes after the results.", "values": {"mean_charges_e": {"Cs": 0.82, "Pd": 0.2, "I": -0.31}, "charges_of_unlike_sites_e": {"I1": -0.15, "I2": -0.39}, "mean_basin_volumes_Å3": {"Cs": 39.2, "Pd": 18.1, "I": 44.2}}, "structure": {"cell": {"a": 8.949, "c": 9.039}, "sites": [["Cs", "4d", 0, 0.5, 0.25], ["Pd", "2a", 0, 0, 0], ["I", "4e", 0, 0, 0.3397], ["I", "8h", 0.2094, 0.2094, 0]], "relaxed_in": "r²SCAN+rVV10", "starting_structure": "a measured one from the Crystallography Open Database"}, "ground_state": {"method": "r²SCAN+rVV10", "program": "our DFT code", "energy_above_hull_meV_per_atom": 16, "magnetic_order": "none"}, "notes_on_the_results": {"notes": ["The remaining notes are on the crystal's structure and ground state.", "The crystal lies 16 meV per atom above another structure of this formula, a measured one (COD 4300059) in space group Fm-3m.", "In r²SCAN+rVV10, a gap as narrow as this crystal's is often half the real one, or less."]}, "run_times": {"this_property": ["Our DFT code, r²SCAN+rVV10 single point with Bader charges (9 atoms, 5×5×5 k-mesh): 27 s on 4 vCPUs (AMD EPYC)."]}}